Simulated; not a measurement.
{"formula": "Pd3Ge", "space_group": "Cmcm", "property": "electric field gradients and quadrupole couplings", "method": {"name": "r²SCAN", "program": "our DFT code", "known_error": "In our tests on 74 crystals, 83 quadrupole couplings of various elements lay typically 10% from the measured ones, and within 25% four times in five, though small ones can be far off."}, "notes": ["The gradients are for atoms at rest. Vzz is the tensor's principal value of largest size. A coupling is the size of eQVzz/h, for the isotope's tabulated quadrupole moment Q (Stone, IAEA, INDC(NDS)-0833, 2021). A site's number counts its element's sites in the structure's order."], "caution": "Some of these results are doubtful; see the notes after them.", "values": {"sites": {"Pd1": {"Vzz_1e21_V_per_m2": 5.75, "asymmetry": 0.36, "isotope": "105Pd", "quadrupole_coupling_size_MHz": 91.7, "highest_NQR_line_MHz": 26.9}, "Pd2": {"Vzz_1e21_V_per_m2": 2.63, "asymmetry": 0.87, "isotope": "105Pd", "quadrupole_coupling_size_MHz": 41.9, "highest_NQR_line_MHz": 11.3}, "Ge": {"Vzz_1e21_V_per_m2": 6.87, "asymmetry": 0.06, "Vzz_axis": "along a", "isotope": "73Ge", "quadrupole_coupling_size_MHz": 32.5, "highest_NQR_line_MHz": 5.42}}}, "structure": {"cell": {"a": 3.026, "b": 10.401, "c": 7.607}, "sites": [["Pd", "4c", 0, 0.0452, 0.25], ["Pd", "8f", 0, 0.3662, 0.0523], ["Ge", "4c", 0, 0.7386, 0.25]], "relaxed_in": "r²SCAN", "starting_structure": "a calculated one from the Alexandria database"}, "ground_state": {"method": "r²SCAN", "program": "our DFT code", "energy_above_hull_meV_per_atom": 33, "magnetic_order": "none"}, "notes_on_the_results": {"notes": ["By Löwdin's projections, Ge's p orbital along the axis of Vzz holds 0.80 electrons, and the two across it 0.96 each on average. These counts move charge from anions to cations, so they compare only between sites with like neighbours, and to about 0.03 electron. In our tests an imbalance of under 0.2 electron followed the gradient poorly.", "The gradient at Pd1 and Pd2 is what is left of large parts that cancel. In our repeats of gradients over 0.3 × 10²¹ V/m² that passed our other checks, our DFT code's and VASP's sizes differed by over a quarter at 3 of 36 sites of Pd and 12 of 55 of Pt.", "At Pd1 and Pd2, a coarser mesh of k-points may change the gradient by up to a quarter, or by 0.04 × 10²¹ V/m² where it is small.", "Where the asymmetry is near 1, Vzz's sign and axis say little.", "The remaining notes are on the crystal's structure and ground state.", "The crystal lies 33 meV per atom above another structure of this formula, one built by analogy with a form of Pd₃Si, in space group Pnma."]}, "run_times": {"this_property": ["Our DFT code, r²SCAN single point with electric field gradients, 2 runs (8 atoms): 17 s (1,800 k-points) and 27 s (3,456 k-points) on 16 vCPUs (AMD EPYC).", "Our DFT code, r²SCAN single point (8 atoms, 800 k-points): 39 s on 4 vCPUs (AMD EPYC).", "Together these used 14 vCPU-minutes."]}}